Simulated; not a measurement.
{"formula": "Be2C", "space_group": "Fm-3m", "property": "band gap", "method": {"name": "HSE06, without phonons or spin–orbit coupling, but for the values that name the coupling", "program": "dft", "known_error": "In our tests on 150 semiconductors to which it gave 1 to 4 eV, HSE06 missed the measured gap by 0.3 eV on average, and was up to about 1 eV too narrow in ionic ones."}, "structure": {"cell": {"a": 4.321}, "sites": [["Be", "8c", 0.25, 0.25, 0.25], ["C", "4a", 0, 0, 0]], "relaxed_in": "r²SCAN", "starting_structure": "a measured one from the Crystallography Open Database"}, "values": {"band_gap_eV": 1.91, "gap_type": "indirect", "valence_top_at": "Γ", "conduction_bottom_at": "X", "least_direct_gap_eV": 5.14, "least_direct_gap_at": "Γ", "band_gap_with_spin_orbit_eV": 1.91}, "ground_state": {"method": "r²SCAN", "program": "dft", "energy_above_hull_meV_per_atom": 0, "band_gap_eV": 1.53, "magnetic_order": "none"}, "notes_on_the_results": {"notes": ["Spin–orbit coupling doesn't change the gap in r²SCAN on this structure, and so is taken not to change HSE06's."]}, "run_times": {"this_property": ["HSE06 single point with band energies (3 atoms, 432 k-points, bands at 1 k-point): 5 s on 16 vCPUs (AMD EPYC).", "r²SCAN+SOC single point with band energies (3 atoms, 432 k-points, with a search for the band edges over many further k-points): 4 s on 4 vCPUs (AMD EPYC).", "Together these used 96 vCPU-seconds.", "Of these, the runs added for a study of the band edges with spin–orbit coupling (methods run: r²SCAN+SOC) used 16 vCPU-seconds.", "A calculation may also rest on runs that weren't added for it."]}}